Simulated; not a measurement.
{"formula": "AlPO4", "space_group": "Ima2", "property": "relaxed structure and formation energy", "method": {"name": "r²SCAN", "program": "dft", "known_error": "On oxides and halides in our tests, it missed measured formation enthalpies by 0.07 eV per atom and volumes by 1% on average. Its competing phases and elements may have used any of our builds. Put on one zero, their energies agreed within 0.13 meV per atom in nine of ten, but about one magnetic run in fifty ended in another state."}, "notes": ["The hull is built from a list of measured and predicted phases of these elements, in the same method. Most of those were relaxed by a learned potential and then loosely by DFT, which in a few left the potential's cell as it was.", "A label such as Al1 counts that element's sites, in the structure's order.", "The formation energy is relative to fcc Al, black P (measured enthalpies usually start from red P or else from white P, which lies higher) and O₂ molecules.", "The gap in r²SCAN is typically 20 to 30% too narrow, by our tests."], "caution": "Some of these results are doubtful; see the notes after them.", "values": {"formation_energy_eV_per_atom": -2.842, "energy_above_hull_meV_per_atom": 19, "cohesive_energy_eV_per_atom": 5.9, "band_gap_eV": 6.35, "gap_is_direct": true, "least_direct_gap_eV": 6.35, "density_g_per_cm3": 1.87, "volume_Å3_per_atom": 18.06, "magnetic_order": "none", "dimensions_of_bonding": 3, "is_polar": true, "nearest_neighbours_Å": {"P–O": 1.52, "Al–O": 1.72}, "neighbours": {"Al1, Al2 and Al3": "4 O at 1.72 to 1.75 Å [AlO₄ tetrahedron]", "P1, P2 and P3": "4 O at 1.52 to 1.53 Å", "O1, O2, O3, O4, O5, O6, O7, O8, O9, O10 and O11": "1 P at 1.52 to 1.53 Å and 1 Al at 1.72 to 1.75 Å (P–O–Al 138 to 177°)"}, "lowest_mixture_of_other_formulas": [{"formula": "AlP3O9", "space_group": "P2_1/c", "share_of_atoms": 0.542, "formation_energy_eV_per_atom": -2.554, "structure_is_from": "the Materials Project"}, {"formula": "Al3O3(PO4)", "space_group": "R3m", "share_of_atoms": 0.458, "formation_energy_eV_per_atom": -3.046, "structure_is_by_analogy": true}], "energy_above_that_mixture_meV_per_atom": -62}, "measured": ["Measured on AlPO4 (berlinite (α-quartz type), P3121): density 2.618 g/cm³ (298 K, X-ray diffraction).", "Measured on AlPO4 (berlinite, P3121): density 2.618 g/cm³ (calculated from X-ray cell).", "Measured on AlPO4 (phase not stated): density 2.59 g/cm³ (298 K, hexagonal).", "Measured on AlPO4 (P3221): formation enthalpy -1734 kJ/mol (298.15 K, HF solution calorimetry of Juza et al.).", "Measured on AlPO4 (phase not stated): formation enthalpy -1733.8 kJ/mol (single crystal, 298 K).", "Measured on AlPO4 (phase not stated): optical gap 8.1 eV.", "Measured on AlPO4 (P3121): volume 12.86 Å³/atom (diffraction).", "Measured on AlPO4 (P3221): volume 12.88 Å³/atom (298 K, diffraction)."], "structure": {"cell": {"a": 18.91, "b": 13.599, "c": 8.428}, "sites": [["Al", "4b", 0.25, 0.1408, 0], ["Al", "8c", 0.0402, 0.6393, 0.5036], ["Al", "8c", 0.0992, 0.0564, 0.5041], ["P", "4b", 0.25, 0.1317, 0.384], ["P", "8c", 0.0391, 0.6428, 0.8771], ["P", "8c", 0.1013, 0.0571, 0.8767], ["O", "4b", 0.25, 0.1329, 0.2041], ["O", "4b", 0.25, 0.2364, 0.4474], ["O", "8c", 0.0604, 0.6294, 0.7038], ["O", "8c", 0.0411, 0.1295, 0.3943], ["O", "8c", 0.0499, 0.1149, 0.9814], ["O", "8c", 0.0606, 0.7449, 0.9325], ["O", "8c", 0.0778, 0.5669, 0.9785], ["O", "8c", 0.0893, 0.5534, 0.3973], ["O", "8c", 0.0888, 0.0854, 0.7035], ["O", "8c", 0.1766, 0.0818, 0.9234], ["O", "8c", 0.1849, 0.0773, 0.4433]], "relaxed_in": "r²SCAN", "before_relaxation": {"source": "a calculated one from the Materials Project", "space_group": "Ima2", "cell": {"a": 19.162, "b": 13.872, "c": 8.709}, "sites": [["Al", "4b", 0.25, 0.1422, 0], ["Al", "8c", 0.0361, 0.6426, 0.4989], ["Al", "8c", 0.1037, 0.0489, 0.4988], ["P", "4b", 0.25, 0.136, 0.3745], ["P", "8c", 0.036, 0.6454, 0.8739], ["P", "8c", 0.1053, 0.0497, 0.8739], ["O", "4b", 0.25, 0.1401, 0.1993], ["O", "4b", 0.25, 0.2383, 0.44], ["O", "8c", 0.0384, 0.6418, 0.6984], ["O", "8c", 0.0395, 0.1279, 0.4286], ["O", "8c", 0.0491, 0.118, 0.9377], ["O", "8c", 0.061, 0.7446, 0.9292], ["O", "8c", 0.0855, 0.5688, 0.9397], ["O", "8c", 0.093, 0.5541, 0.4295], ["O", "8c", 0.1033, 0.0527, 0.6983], ["O", "8c", 0.1768, 0.0829, 0.9302], ["O", "8c", 0.1851, 0.0818, 0.4297]]}}, "notes_on_the_results": {"notes": ["DFT reaches this structure both by itself and after a learned potential has taken the relaxation's first steps. No distortion of lower symmetry was looked for, except any that an order of spins or orbitals brings, so the crystal may be unstable against one.", "The crystal's relaxation moved far from the starting structure.", "Through its 4 O, each Al shares corners with 4 P. Through its 4 O, each P shares corners with 4 Al.", "The crystal lies 19 meV per atom above another structure of this formula, a measured one (COD 9010367) in space group P3_121. That structure has a formation energy of −2.860 eV per atom and 12.9 Å³ per atom, and is listed with 18 atoms in its primitive cell. On its own mesh of k-points, that structure's gap is 6.5 eV in r²SCAN.", "No moments survive from a start with parallel spins.", "The band gap is direct, at Γ."]}, "run_times": {"relaxation_and_ground_state": ["The learned potential PET-MAD, first guess at the structure, which DFT may not use (60 atoms): 29 s on 4 vCPUs (AMD EPYC).", "r²SCAN single point, 3 runs (60 atoms): from 36 s (12 k-points, spin-polarised) to 56 s (16 k-points, spin-polarised) on 16 vCPUs (Intel Xeon), summing to 2.2 min.", "r²SCAN relaxation, 2 runs (60 atoms): 24 s (12 k-points, 5 steps) and 32 s (9 k-points, 8 steps) on 16 vCPUs (Intel Xeon).", "r²SCAN single point with band energies, 2 runs (60 atoms, 12 k-points): 22 s (bands at 4 k-points) and 89 s (bands at 40 k-points) on 16 vCPUs (Intel Xeon).", "Together these used 81 vCPU-minutes."]}}